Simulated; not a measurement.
{"formula": "Rb3NpPu2Se6", "space_group": "C2/m", "property": "effective masses", "method": {"name": "r²SCAN+rVV10 without spin–orbit coupling or phonons, as the bare bands' conductivity masses, averaged over each edge's carriers at 300 K", "program": "The DFT code and BoltzTraP2 26.3.1", "known_error": "Our tests don't cover masses that fail their checks, or that are from a gap under 0.1 eV."}, "notes": ["Values are capped at 50 mₑ. A heavier mass is only rough, and the interpolation's noise can make it far too light.", "In reality an actinide's 5f bands are much changed by spin–orbit coupling and by correlation, which are left out, so the figures for any edge that is made of them are only a rough guide.", "The remaining notes are on the crystal's structure and ground state.", "A partly filled 5f shell has several states in r²SCAN, and a calculation can end in one that is up to 0.1 eV per atom above the lowest, with another gap and another ranking of the magnetic orders.", "The ground state's moments on neptunium and plutonium are the spins alone, without the orbital moments that spin–orbit coupling brings. The real moments on neptunium and plutonium, and their order, may be quite different, or they may vanish.", "r²SCAN puts the filled 5f levels of neptunium and plutonium too high and the empty ones too low, so the real gap may be much wider than r²SCAN's.", "r²SCAN+rVV10 can choose the wrong magnetic order, or give one to a crystal that really has none."], "caution": "The crystal's structure or ground state is in some doubt; see the notes after the results.", "values": {"electron_mass_mₑ": null, "hole_mass_mₑ": null}, "structure": {"cell": {"a": 7.465, "b": 13.029, "c": 8.247, "beta": 107.68}, "sites": [["Rb", "2a", 0, 0, 0], ["Rb", "4g", 0, 0.3331, 0], ["Np", "2d", 0, 0.5, 0.5], ["Pu", "4h", 0, 0.1666, 0.5], ["Se", "4i", 0.2319, 0, 0.7001], ["Se", "8j", 0.2337, 0.3336, 0.6999]], "relaxed_in": "r²SCAN+rVV10", "starting_structure": "a calculated one from the Alexandria database"}, "ground_state": {"method": "r²SCAN+rVV10", "program": "dft", "energy_above_hull_meV_per_atom": 0, "magnetic_order": "ferromagnetic", "kind_of_order_is_decided_in_this_method": false}, "notes_on_the_results": {"notes": ["Carrier masses, by BoltzTraP2 on the DFT code's bands in r²SCAN+rVV10 without spin–orbit coupling, whose gap is 0.66 eV. They are averaged over the carriers in all of a band edge's valleys at 300 K, with one relaxation time. Below, k is in the reciprocal axes of the conventional cell. The figures in these notes are only a guide, and aren't given as values.", "Electrons, whose edge lies at the zone-boundary point k = (0, 0, 0.5): 6.89 mₑ along b, 11.6 along a and over 180 normal to the ab plane, with a harmonic mean of 12.7. Their density-of-states mass, that of one band with both spins which would hold as many carriers as all their valleys do, is 7.75 mₑ. At the edge's own wavevector, the next band of its spin lies 0.19 eV higher. Among the states within 0.1 eV of the edge, that vertical distance falls to zero. The other spin's edge lies about 0.98 eV higher.", "Holes, whose edge lies at the zone-boundary point k = (0.5, 0.5, −0.5): 5.99 mₑ along a, 8.76 along b and 80 normal to the ab plane, with a harmonic mean of 10.2. Their density-of-states mass, that of one band with both spins which would hold as many carriers as all their valleys do, is 8.57 mₑ. At the edge's own wavevector, the next band of its spin lies 0.12 eV lower. Among the states within 0.1 eV of the edge, that vertical distance falls to zero. The other spin's edge lies about 1.41 eV lower.", "The interpolation failed our checks on a uniform k-mesh of 180 points, so these masses are from one of 448, with any finer points near the band edges.", "These masses aren't settled, since they fail our usual checks: the k-points miss the bottom of a valley that lies at or near a band edge; an interpolated band edge lies 41 meV from the calculated one; the electrons' and holes' interpolated slopes are too far from the calculated ones.", "The remaining notes are on the crystal's structure and ground state.", "The magnetic order is undecided, since the states that were compared may fill their orbitals differently."]}, "run_times": {"this_property": ["r²SCAN+rVV10 single point with band energies, 25 runs (12 atoms, 96 k-points, spin-polarised): from 14 min (bands at 320 k-points) to 41 min (bands at 539 k-points) on 16 vCPUs, summing to 13 h.", "BoltzTraP2, band interpolation and Boltzmann transport (12 atoms, 13 bands, 380 irreducible k-points): 24 s on 4 vCPUs (AMD EPYC).", "BoltzTraP2, band interpolation and Boltzmann transport (12 atoms, 13 bands, 1,831 irreducible k-points): 2.2 min on 32 vCPUs (AMD EPYC).", "Together these used 205 vCPU-hours."]}}